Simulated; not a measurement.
{"formula": "Na3SbS4", "space_group": "I-43m", "property": "phonon spectrum", "method": {"name": "harmonic phonons by finite displacements in r²SCAN", "program": "Our DFT code for the forces and phonopy 4.13 for the interpolation, with our own scripts for the force constants and sums", "known_error": "In our tests of r²SCAN, 11 of 136 crystals with a measured structure had an imaginary mode, and in 7 crystals whose lowest mode was at 20i to 73i cm⁻¹, VASP's lay within 9 cm⁻¹ of it."}, "notes": ["The force constants are from frozen waves at 5 distinct wavevectors, on a superlattice that is at least 14 Å across.", "The LO–TO splitting is from Born charges and ε∞ found by perturbation theory in our DFT code with r²SCAN.", "The optical frequencies at Γ are without the shift of the longitudinal modes.", "The zone's boundary is listed only where a wave doubles the cell.", "The dispersion's lines are in the reciprocal axes of the conventional cell, and run from Γ up to the wave that doubles the primitive cell. A point with * is interpolated, which is least sure for the lowest branches, and can make a real mode imaginary. At ζ = 0 the longitudinal modes have their shift for that direction.", "A negative frequency is an imaginary one.", "The values leave out spin–orbit coupling.", "The remaining notes are on the crystal's structure and ground state.", "The gap in r²SCAN is typically 20 to 30% too narrow, by our tests."], "caution": "Some of these results are doubtful; see the notes after them.", "structure": {"cell": {"a": 7.177}, "sites": [["Na", "6b", 0, 0.5, 0.5], ["Sb", "2a", 0, 0, 0], ["S", "8c", 0.1887, 0.1887, 0.1887]], "relaxed_in": "r²SCAN", "starting_structure": "a calculated one from the Materials Project"}, "values": {"has_imaginary_modes": true, "most_imaginary_frequency_cm-1": -50, "most_imaginary_at": "H", "highest_frequency_cm-1": 398, "optical_frequencies_at_gamma_cm-1": [54, 54, 54, 121, 121, 121, 140, 140, 140, 158, 158, 158, 166, 166, 184, 184, 184, 360, 377, 377, 377], "highest_longitudinal_frequency_at_gamma_cm-1": 398, "frequencies_at_zone_boundary_cm-1": {"H": [-50, -50, -50, 73, 73, 73, 123, 123, 123, 129, 129, 129, 171, 171, 171, 180, 180, 199, 199, 199, 362, 390, 390, 390], "N": [-10, 55, 56, 66, 68, 97, 102, 111, 116, 132, 132, 137, 147, 156, 166, 184, 185, 186, 194, 194, 361, 378, 384, 390]}, "dispersion_cm-1": {"(ζ, 0, 0)": {"ζ = 0": [0, 0, 0, 54, 54, 74, 121, 121, 121, 140, 140, 140, 158, 158, 159, 166, 166, 184, 184, 233, 360, 377, 377, 398], "ζ = 1/4*": [-7, -7, 43, 57, 57, 86, 109, 118, 118, 138, 141, 141, 146, 161, 161, 169, 177, 184, 184, 227, 360, 378, 378, 397], "ζ = 1/2": [-24, -24, 62, 62, 71, 76, 108, 116, 116, 131, 141, 141, 143, 167, 167, 175, 183, 187, 187, 215, 361, 382, 382, 395], "ζ = 3/4*": [-42, -42, -4, 69, 69, 75, 119, 119, 124, 126, 135, 135, 159, 170, 170, 178, 183, 195, 195, 203, 362, 388, 388, 392], "ζ = 1": [-50, -50, -50, 73, 73, 73, 123, 123, 123, 129, 129, 129, 171, 171, 171, 180, 180, 199, 199, 199, 362, 390, 390, 390]}, "(ζ, ζ, 0)": {"ζ = 0": [0, 0, 0, 54, 54, 74, 121, 121, 121, 140, 140, 140, 158, 158, 159, 166, 166, 184, 184, 233, 360, 377, 377, 398], "ζ = 1/8*": [11, 15, 26, 56, 57, 78, 117, 118, 119, 139, 140, 141, 153, 157, 160, 170, 171, 184, 186, 229, 360, 378, 378, 398], "ζ = 1/4*": [22, 30, 41, 62, 64, 87, 111, 112, 117, 136, 138, 139, 148, 155, 163, 176, 178, 184, 188, 220, 360, 378, 379, 396], "ζ = 3/8*": [15, 47, 50, 66, 67, 96, 102, 112, 115, 133, 134, 138, 147, 156, 166, 183, 183, 185, 187, 207, 361, 378, 382, 393], "ζ = 1/2": [-10, 55, 56, 66, 68, 97, 102, 111, 116, 132, 132, 137, 147, 156, 166, 184, 185, 186, 194, 194, 361, 378, 384, 390]}, "(ζ, ζ, ζ)": {"ζ = 0": [0, 0, 0, 54, 54, 74, 121, 121, 121, 140, 140, 140, 158, 158, 159, 166, 166, 184, 184, 233, 360, 377, 377, 398], "ζ = 1/4*": [34, 34, 59, 59, 60, 90, 108, 114, 114, 136, 136, 142, 147, 147, 167, 179, 179, 187, 187, 214, 360, 379, 379, 394], "ζ = 1/2": [67, 67, 67, 69, 69, 69, 108, 108, 108, 133, 133, 137, 137, 137, 183, 186, 186, 189, 189, 189, 361, 383, 383, 383], "ζ = 3/4*": [-23, 39, 39, 64, 75, 75, 110, 110, 126, 128, 138, 138, 153, 153, 174, 184, 184, 191, 194, 194, 361, 383, 388, 388], "ζ = 1": [-50, -50, -50, 73, 73, 73, 123, 123, 123, 129, 129, 129, 171, 171, 171, 180, 180, 199, 199, 199, 362, 390, 390, 390]}}, "density_of_states": {"bin_width_cm-1": 20, "percent_of_modes": [2, 3, 6, 9, 3, 10, 12, 9, 7, 16, 2, 0, 0, 0, 0, 0, 0, 0, 7, 10], "percent_imaginary": 2.7}, "mean_frequency_cm-1": null, "zero_point_energy_meV_per_atom": null, "vibrational_entropy_J_per_K_mol_atoms": null, "isochoric_heat_capacity_J_per_K_mol_atoms": null}, "ground_state": {"method": "r²SCAN", "program": "our DFT code", "energy_above_hull_meV_per_atom": 5, "magnetic_order": "none"}, "notes_on_the_results": {"notes": ["There are imaginary modes at 3 of the 5 wavevectors that were calculated. The lowest calculated mode is 50i cm⁻¹ at H. It has 68% of its kinetic energy on Na and 32% on S. Na moves furthest. So the crystal would distort at 0 K, unless zero-point motion prevents it. Heat can make such a structure stable, which harmonic phonons can't show.", "The sums over the modes don't count as values, since they need every mode to be real. With every imaginary mode, which is 2.7% of all, taken as a real one of the same size, the sums over the zone give a mean frequency of 167 cm⁻¹, a zero-point energy of 31.1 meV per atom, and at 298 K an entropy of 37.1 and a heat capacity of 23.2 J/(K·mol of atoms). The lowest gap in the spectrum runs from 233 to 360 cm⁻¹.", "The remaining notes are on the crystal's structure and ground state.", "The crystal lies 5 meV per atom above another structure of this formula, a measured one (COD 4518779) in space group P-42_1c."]}, "run_times": {"this_property": ["Our DFT code, r²SCAN single point (8 atoms, 256 k-points): 11 s on 4 vCPUs (AMD EPYC).", "Our DFT code, r²SCAN single point, 20 runs: from 9 s (8 atoms, 256 k-points) to 37 s (32 atoms, 64 k-points) on 16 vCPUs (AMD EPYC), summing to 6.8 min.", "Our DFT code, r²SCAN DFPT permittivity and Born charges with their ground state (8 atoms, 5×5×5 k-mesh, further k-points of its own for the field's response): 15 s on 4 vCPUs (AMD EPYC).", "phonopy, phonon spectrum and thermal properties from given force constants (8 atoms): 2 s on 4 vCPUs (AMD EPYC).", "phonopy, phonon density of states from given force constants (8 atoms): 2 s on 4 vCPUs (AMD EPYC).", "phonopy, phonon dispersion from given force constants (8 atoms): 2 s on 4 vCPUs (AMD EPYC).", "Together these used 1.8 vCPU-hours."]}}